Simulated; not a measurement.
{"formula": "RbNa2CeF6", "space_group": "R3", "property": "relaxed structure and formation energy", "method": {"name": "r²SCAN+U (U = 1 eV on Ce)", "program": "dft", "known_error": "On oxides and halides of Ce and uranium in our tests, it missed measured formation enthalpies by 0.04 eV per atom on average."}, "notes": ["A learned potential took the relaxation's first steps, and DFT finished it. No distortion of lower symmetry was looked for, except any that an order of spins or orbitals brings, so the crystal may be unstable against one.", "The hull is built from a list of measured and predicted phases of these elements, in the same method. Most of those were relaxed by a learned potential and then loosely by DFT, which in a few left the potential's cell as it was.", "The energies of the metals with a U, and of O₂, F₂ and Cl₂, each have a shift that is fitted to measured formation enthalpies.", "In our tests on fluorides of Cr and Co, the method favoured the metal's higher valence by about 0.2 eV per metal atom, which bears on the energy above the hull.", "A label such as Na1 counts that element's sites, in the structure's order.", "The formation energy is relative to bcc Rb, bcc Na, Ce's fitted energy and F₂'s fitted energy.", "Our list of phases has no other structure of this formula, so none was compared.", "The electrons with a U may settle in several states, and this is the lowest that a search found in this cell. The moment on Ce is the spin alone, without the orbital moment, which opposes the spin and is usually larger.", "In our tests on UO₂, CeO₂ and CeF₃, the gap in r²SCAN+U was about 1 to 3 eV too narrow (against the measured gaps in Chen and Kaltsoyannis, J. Phys. Chem. C 126, 11426, 2022; Lukens et al., Chemical Science, 2023; and Itoh et al., Journal of Luminescence, 2009).", "r²SCAN+U can choose the wrong magnetic order, or give one to a crystal that really has none."], "caution": "Some of these results are doubtful; see the notes after them.", "structure": {"cell": {"a": 6.09, "c": 15.536}, "sites": [["Rb", "3a", 0, 0, 0], ["Na", "3a", 0, 0, 0.2277], ["Na", "3a", 0, 0, 0.7367], ["Ce", "3a", 0, 0, 0.5233], ["F", "9b", 0.028, 0.6902, 0.8077], ["F", "9b", 0.1192, 0.3658, 0.2958]], "relaxed_in": "r²SCAN+U (U = 1 eV on Ce)", "before_relaxation": {"source": "a calculated one from the Alexandria database", "space_group": "R3", "cell": {"a": 6.192, "c": 16.1}, "sites": [["Rb", "3a", 0, 0, 0], ["Na", "3a", 0, 0, 0.2223], ["Na", "3a", 0, 0, 0.7311], ["Ce", "3a", 0, 0, 0.5204], ["F", "9b", 0.0165, 0.6785, 0.8001], ["F", "9b", 0.1107, 0.368, 0.2873]]}}, "values": {"formation_energy_eV_per_atom": -3.512, "energy_above_hull_meV_per_atom": 70, "band_gap_eV": 2.24, "gap_is_direct": true, "least_direct_gap_eV": 2.24, "density_g_per_cm3": 3.85, "volume_Å3_per_atom": 16.63, "magnetic_order": "ferromagnetic", "kind_of_order_is_decided_in_this_method": false, "net_moment_μB_per_formula_unit": 1.0, "dimensions_of_bonding": 3, "is_polar": true, "nearest_neighbours_Å": {"Na–F": 2.23, "Ce–F": 2.32, "Rb–F": 2.73}, "neighbours": {"Rb": "12 F (6 at 2.73 to 2.92 and 6 at 3.49 to 3.58 Å) and 1 Na at 3.54 Å", "Na1": "6 F (3 at 2.23 and 3 at 2.36 Å) [NaF₆ octahedron, angles 76 to 99°]", "Na2": "6 F (3 at 2.26 and 3 at 2.34 Å) [NaF₆ octahedron, angles 75 to 99°]", "Ce": "6 F at 2.32 Å", "F1": "2 Na at 2.26 and 2.36 Å, 1 Ce at 2.32 Å and 2 Rb at 2.92 and 3.58 Å", "F2": "2 Na at 2.23 and 2.34 Å, 1 Ce at 2.32 Å and 1 Rb at 2.73 Å"}, "shortest_distances_of_other_pairs_Å": {"Na–Ce": 3.31}, "lowest_mixture_of_other_formulas": [{"formula": "RbCeF4", "space_group": "Pnma", "share_of_atoms": 0.6, "formation_energy_eV_per_atom": -3.995, "structure_is_from": "the Materials Project"}, {"formula": "NaF", "space_group": "Fm-3m", "share_of_atoms": 0.4, "formation_energy_eV_per_atom": -2.962, "structure_is_from": "the Materials Project"}], "energy_above_that_mixture_meV_per_atom": 70}, "notes_on_the_results": {"notes": ["The lowest orders that were compared lie within 1 meV per magnetic atom of each other, so in this method the crystal would order only below about 10 K, if at all, unless other pairs of spins couple more strongly.", "Through its 6 F, Na1 shares edges with 3 Ce, and corners with 6 Na (Na–F–Na 136 to 154°). Through its 6 F, Na2 shares a face with 1 Ce, and corners with 6 Na (Na–F–Na 136 to 154°) and 3 Ce. Through its 6 F, Ce shares a face with 1 Na, edges with 3 Na, and corners with 3 Na. That count leaves out Rb.", "The magnetic order is undecided, since the lowest states are too close to rank with confidence.", "Occupations of the f shells' natural orbitals, out of 1 for each spin, with U = 1 eV on Ce: Ce, majority 1.00, 0.03 × 3, 0.01 × 3 and minority 0.02 × 3, 0.01 × 3, 0.00.", "The band gap is direct, at a point near k = (0.08, 0.21, 0.09). Both edges of the gap belong to the majority spin. The valence bands are as high at the zone-boundary point k = (0.5, 0, 0.5), to within 0.01 eV. Here k is in the reciprocal axes of the conventional cell."]}, "run_times": {"relaxation_and_ground_state": ["The learned potential PET-MAD, first guess at the structure, which DFT may not use (10 atoms): 19 s on 4 vCPUs (Intel Xeon).", "r²SCAN+U single point, 8 runs: from 11 s (10 atoms, 4×4×4 k-mesh, light settings) to 1.9 min (10 atoms, 6×6×6 k-mesh, spin-polarised) on 4 vCPUs (Intel Xeon), summing to 4.9 min.", "r²SCAN+U single point, 3 runs (20 atoms, spin-polarised): from 9 s (32 k-points, light settings) to 28 s (108 k-points) on 16 vCPUs, summing to 62 s.", "r²SCAN+U search for the lowest filling of the orbitals, 2 runs (10 atoms, 16 k-points, spin-polarised, light settings): 15 to 17 s each on 4 vCPUs (Intel Xeon).", "r²SCAN+U relaxation (10 atoms, 4×4×4 k-mesh, spin-polarised, 6 steps): 21 s on 16 vCPUs (AMD EPYC).", "r²SCAN+U single point with band energies, 2 runs (10 atoms, 6×6×6 k-mesh, spin-polarised): 15 s (bands at 39 k-points) and 49 s (bands at 81 k-points) on 16 vCPUs.", "Together these used 62 vCPU-minutes."]}}